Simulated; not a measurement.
{"formula": "Cs2Ag2SeS", "space_group": "P2_1/m", "property": "Bader charges", "method": {"name": "r²SCAN+rVV10, with Bader's analysis of the density", "program": "our DFT code", "known_error": "In our tests on over 100 crystals, our DFT code's and VASP's mean charges of an element differed by 0.01 e in the median, and by about 0.3 e at most, in perchlorates, where our DFT code's match a calculation with all the electrons."}, "notes": ["Sites are numbered by element in the order of the structure's list, and are given only where an element's atoms differ by 0.05 e or more.", "A Bader charge is not an oxidation state: in a salt it's usually smaller, and in an alloy it also counts how the atoms share the space.", "Our own script averages the atoms' charges, and gives any maximum of the density on a bond between two like atoms of a non-metal or metalloid to those atoms.", "The remaining notes are on the crystal's structure and ground state.", "r²SCAN+rVV10 puts Cu's and Ag's filled d levels too high, so such a compound's gap is typically 0.6 to 1.1 eV too narrow, and can close."], "values": {"mean_charges_e": {"Cs": 0.8, "Ag": 0.13, "Se": -0.89, "S": -0.98}, "charges_of_unlike_sites_e": {"Ag1": 0.17, "Ag2": 0.1}, "mean_basin_volumes_Å3": {"Cs": 42.0, "Ag": 32.3, "Se": 40.6, "S": 34.3}}, "structure": {"cell": {"a": 6.712, "b": 5.957, "c": 12.027, "beta": 89.38}, "sites": [["Cs", "2e", 0.0065, 0.25, 0.6637], ["Cs", "2e", 0.4622, 0.25, 0.1528], ["Ag", "2a", 0, 0, 0], ["Ag", "2d", 0.5, 0, 0.5], ["Se", "2e", 0.7402, 0.25, 0.404], ["S", "2e", 0.7694, 0.25, 0.9203]], "relaxed_in": "r²SCAN+rVV10", "starting_structure": "a calculated one from the Open Quantum Materials Database"}, "ground_state": {"method": "r²SCAN+rVV10", "program": "our DFT code", "energy_above_hull_meV_per_atom": 28, "magnetic_order": "none"}, "notes_on_the_results": {"notes": ["The basins leave out 7% of the cell, where the density is under 0.001 electrons per bohr³."]}, "run_times": {"this_property": ["Our DFT code, r²SCAN+rVV10 single point with Bader charges (12 atoms, 100 k-points): 19 s on 16 vCPUs (Intel Xeon)."]}}